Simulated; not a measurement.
{"formula": "Mg3FeO4", "space_group": "Fmmm", "property": "effective masses", "method": {"name": "r²SCAN+U without spin–orbit coupling or phonons, as the bare bands' conductivity masses, averaged over each edge's carriers at 300 K", "program": "The DFT code and BoltzTraP2 26.3.1"}, "notes": ["A carrier's mass is the harmonic mean over directions.", "The distance to the next band is the least at one k-point, among the states within 0.1 eV of the edge.", "The moments are held in their order, which a real crystal may have lost at 300 K. Another order, even of nearly the same energy, can halve or double a heavy mass.", "These masses can depend strongly on the U, and with the same U two codes differed by a quarter in one of our tests. Real carriers in such a crystal may hop as small polarons, which are left out.", "The remaining notes are on the crystal's structure and ground state.", "In our tests on oxides, the gap in r²SCAN with a U missed measured ones by 0.5 eV on average, and was about as often too wide as too narrow.", "r²SCAN+U can choose the wrong magnetic order, or give one to a crystal that really has none.", "With a U, an order of the d orbitals can distort a crystal far more than it really does."], "caution": "Some of these results are doubtful; see the notes after them.", "structure": {"cell": {"a": 5.96, "b": 6.007, "c": 8.554}, "sites": [["Mg", "4a", 0, 0, 0], ["Mg", "8f", 0.25, 0.25, 0.25], ["Fe", "4b", 0, 0, 0.5], ["O", "8e", 0.25, 0.25, 0], ["O", "8i", 0, 0, 0.2418]], "relaxed_in": "r²SCAN+U (U = 2.5 eV on Fe)", "starting_structure": "a calculated one from the Alexandria database"}, "values": {"electron_mass_mₑ": 1.6, "electron_masses_by_direction_mₑ": {"along c": 1.5, "along b": 1.6, "along a": 1.7}, "electron_density_of_states_mass_mₑ": 0.91, "effective_density_of_conduction_states_at_300_K_per_cm3": 2.2e+19, "distance_to_the_next_conduction_band_of_its_spin_eV": 0.07, "hole_mass_mₑ": 6.7, "hole_masses_by_direction_mₑ": {"along c": 4.2, "along b": 7.0, "along a": 16}, "hole_density_of_states_mass_mₑ": 6.1, "effective_density_of_valence_states_at_300_K_per_cm3": 3.8e+20, "distance_to_the_next_valence_band_of_its_spin_eV": 1.09}, "ground_state": {"method": "r²SCAN+U", "program": "dft", "energy_above_hull_meV_per_atom": 14, "magnetic_order": "antiferromagnetic"}, "notes_on_the_results": {"notes": ["The magnetic cell is twice as large as the crystal's primitive cell. That folds the bands, so the next band can be the same one, brought from another wavevector.", "The remaining notes are on the crystal's structure and ground state.", "The crystal's structure is within 0.1 Å of space group I4/mmm.", "The crystal's relaxation began in space group I4/mmm with 8 atoms in the primitive cell, and didn't keep that symmetry.", "The lowest calculated mixture of competing phases rests on the fitted energy of Fe, with which that metal's compounds are usually off by 0.1 eV for each of its atoms, and seldom by over 0.3. Alloys and other metal-rich compounds of Fe are left out in r²SCAN+U, and one of them might lower the mixture."], "on_the_method": {"known_error": "We have no test on magnets or on bands as narrow as its holes', whose masses depend strongly on the functional and the U, and whose real carriers often hop as small polarons."}}, "run_times": {"this_property": ["r²SCAN+U single point with band energies, 6 runs (16 atoms, 288 k-points, spin-polarised): from 8 s (bands at 9 k-points) to 25 s (bands at 320 k-points) on 16 vCPUs, summing to 90 s.", "BoltzTraP2, band interpolation and Boltzmann transport (16 atoms, 8 bands, 359 irreducible k-points): 22 s on 4 vCPUs (Intel Xeon).", "Together these used 25 vCPU-minutes."]}}